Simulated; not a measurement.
{"formula": "CsRhNp2S4", "space_group": "Cmcm", "property": "band gap", "method": {"name": "HSE06, without phonons or spin–orbit coupling", "program": "dft", "known_error": "In our tests HSE06 left no gap in two magnets that are measured to have one of about 1 eV or more."}, "notes": ["The calculation keeps the crystal's symmetry, so it could miss a gap that needs orbitals or charges to order, or atoms to pair.", "Spin–orbit coupling, which is left out, can open a gap in a partly filled 4d or 5d shell.", "The remaining notes are on the crystal's structure and ground state.", "A partly filled 5f shell has several states in r²SCAN, and a calculation can end in one that is up to 0.1 eV per atom above the lowest, with another gap and another ranking of the magnetic orders. In our tests, r²SCAN's volumes for metals with moments on uranium, plutonium or americium ran from 6% too small to 15% too large.", "The ground state's moments on neptunium are the spins alone, without the orbital moments that spin–orbit coupling brings. The real moments on neptunium, and their order, may be quite different, and in many such metals they vanish.", "DFT can miss strong correlation in the 5f bands of neptunium, so the real states at the Fermi level may be quite different.", "r²SCAN can give a metal moments that are too large, or that the real one lacks, and can choose the wrong order."], "caution": "Some of these results are doubtful; see the notes after them.", "values": {"band_gap_eV": 0.0}, "structure": {"cell": {"a": 3.963, "b": 14.454, "c": 13.986}, "sites": [["Cs", "4c", 0, 0.1017, 0.25], ["Rh", "4c", 0, 0.833, 0.25], ["Np", "8f", 0, 0.365, 0.0612], ["S", "4a", 0, 0, 0], ["S", "4c", 0, 0.415, 0.25], ["S", "8f", 0, 0.2604, 0.6051]], "relaxed_in": "r²SCAN", "starting_structure": "a calculated one from the Alexandria database"}, "ground_state": {"method": "r²SCAN", "program": "dft", "energy_above_hull_meV_per_atom": 78, "band_gap_eV": 0.0, "band_gap_with_spin_orbit_eV": 0.0, "magnetic_order": "ferrimagnetic"}, "notes_on_the_results": {"notes": ["Neither spin has a gap at the Fermi level in HSE06.", "HSE06's state is the lower of two that were found with the d or f orbitals filled differently, by 7 meV per atom."]}, "run_times": {"this_property": ["HSE06 single point with band energies, 2 runs (16 atoms, 40 k-points, bands at 10 k-points, spin-polarised): 16 to 52 min each on 32 vCPUs (Intel Xeon).", "PBEsol+U single point, 3 runs (16 atoms, 10 k-points, spin-polarised): 58 s to 6.8 min each on 4 vCPUs (Intel Xeon), summing to 9.7 min.", "PBEsol+U search for the lowest filling of the orbitals (16 atoms, 10 k-points, spin-polarised, light settings): 2.5 min on 4 vCPUs (Intel Xeon).", "Together these used 37 vCPU-hours."]}}